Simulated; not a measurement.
{"formula": "Ba2Pd3PtGa4", "space_group": "P-4m2", "property": "optical response and colour of a metal", "method": {"name": "r²SCAN", "program": "dft", "known_error": "In our tests on 21 metals, its reflectance near 633 nm missed the measured one by 4 percentage points in the median, but by 19 to 28 in copper, TiN and AuAl₂, and in an earlier test by 38 in VN."}, "notes": ["The spectrum is that of independent particles, without local fields or spin–orbit coupling. The free electrons' damping isn't calculated, but taken as 0.1 eV. The transitions between bands are smeared by 0.1 eV, and their lifetimes, which would smooth peaks and dips, are left out.", "A reflectance is a flat surface's at normal incidence, and the colour is that of its mirror reflection in daylight. They and ε are means over polarisations. The film is free-standing and has that mean ε, and the sunlight is AM1.5G. The sphere is far smaller than the wavelength, and a value for a range is a mean over photon energy.", "The lowest plasmon is taken as the first energy at which ε₁ rises through zero with an ε₂ under 2, or under 5 if that zero is sharp. The strongest peak of energy loss can lie far higher. Over 8 eV ε₁ often grazes zero, so the plasmon can be many eV wide, and another zero could have counted. Its energy hasn't been tested against measurement."], "structure": {"cell": {"a": 4.498, "c": 10.496}, "sites": [["Ba", "2g", 0, 0.5, 0.2466], ["Pd", "1a", 0, 0, 0], ["Pd", "2g", 0, 0.5, 0.6249], ["Pt", "1b", 0.5, 0.5, 0], ["Ga", "1c", 0.5, 0.5, 0.5], ["Ga", "1d", 0, 0, 0.5], ["Ga", "2g", 0, 0.5, 0.8847]], "relaxed_in": "r²SCAN", "starting_structure": "a calculated one from the Alexandria database"}, "values": {"unscreened_plasma_energy_of_free_electrons_eV": 4.35, "least_unscreened_plasma_energy_over_polarisations_eV": 2.88, "polarisation_of_plasmon_and_onset": "across c", "lowest_plasmon_eV": 11.53, "interband_onset_eV": null, "reflectance_percent": {"450 nm": 50, "550 nm": 62, "633 nm": 67, "650 nm": 69}, "permittivity_at_633_nm": {"ε1": -9.8, "ε2": 11}, "interband_ε2": {"0.5 eV": 90, "0.75 eV": 59, "1 eV": 34, "1.25 eV": 24, "1.5 eV": 23, "2 eV": 11, "3 eV": 6.3, "5 eV": 4.9}, "plasmonic_quality_−ε1/ε2_at_633_nm": 0.88, "colour_CIELAB": {"L*": 83, "a*": -2, "b*": 11, "C*": 12}, "sunlight_absorbed_by_an_opaque_piece_percent": 33, "daylight_through_a_10_nm_film_percent": 37, "width_of_hyperbolic_range_eV": 0.0, "absorption_of_a_small_sphere_in_water_um2_per_um3": {"400 to 700 nm": 30, "700 to 1350 nm": 4.5}, "mean_interband_ε2_from_800_to_2500_nm": 41}, "ground_state": {"method": "r²SCAN", "program": "dft", "energy_above_hull_meV_per_atom": 47, "magnetic_order": "none"}, "notes_on_the_results": {"notes": ["The free electrons' plasma energy is 4.35 eV (4.9 across c and 2.9 along c). The plasmon is given for light polarised across c, where the crystal conducts best. That polarisation's ε₁ first rises through zero at 5.19 eV, but with an ε₂ of 4.1 that is too damped to count as a plasmon. With such a loss a zero counts only if its width is under a fifth of its energy, and this one's width is 4.54 eV. The lowest zero that is sharp, or has little loss, is the plasmon at 11.53 eV.", "For light polarised across c, the ε₂ of the transitions between bands is already over 1 at 0.3 eV, the lowest energy that is looked at, so no onset is given. A clear window, in which it stays under 1 just above the plasmon, is looked for only where the plasmon lies under 5 eV.", "At 633 nm, by axis, ε is −8.4 + 12i across c and −13 + 8.8i along c. Depending on the polarisation, it reflects 63% across c and 75% along c, a contrast of 12 points.", "Between 0.5 and 5 eV, a small sphere of it in water absorbs with its most prominent peak at 2.72 eV, where its cross-section for each volume is 50 μm² per μm³ and ε is −2.2 + 3.8i for the polarisation that absorbs most. By 5 eV that cross-section has risen further, to 73. The sphere's plasmon needs ε₁ near −3.5 and a small ε₂.", "From 2.89 eV to 5.18 eV, ε₁ is negative for one polarisation and positive for another, and that is the widest of several such stretches. But to count as hyperbolic it has to be larger in size than ε₂ in both, and no such range is 0.05 eV wide. Within that stretch it comes nearest at 3.64 eV, where ε is −2.0 + 5.4i across c and 1.7 + 5.6i along c."]}, "run_times": {"this_property": ["r²SCAN single point with independent-particle optics (10 atoms, 294 k-points, 147-point k-mesh for the optics, 167 bands, k·p interpolation between the k-points): 2.1 min on 4 vCPUs (AMD EPYC)."]}}